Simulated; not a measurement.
{"formula": "Ga3PTe3", "space_group": "Cm", "property": "spin–orbit splittings at the band edges", "method": {"name": "r²SCAN with spin–orbit coupling", "program": "dft", "known_error": "In our tests on 11 semiconductors with no atom heavier than tellurium, r²SCAN's split-off energies were typically 5% under the measured ones (in Carrier and Wei, arXiv:cond-mat/0403409), while its gaps are usually too narrow, and its spin splittings have had only one test against measurement (Sakano et al., arXiv:1205.3005)."}, "notes": ["The bands, and so the gap, were made self-consistent with spin–orbit coupling, with no atom moved."], "caution": "The crystal's structure or ground state is in some doubt; see the notes after the results.", "values": {"r²SCAN_gap_without_the_coupling_eV": 0.06, "r²SCAN_gap_with_the_coupling_eV": 0.0}, "structure": {"cell": {"a": 13.499, "b": 4.046, "c": 7.1, "beta": 99.13}, "sites": [["Ga", "2a", 0, 0, 0], ["Ga", "2a", 0.2455, 0, 0.7589], ["Ga", "2a", 0.4991, 0, 0.5454], ["P", "2a", 0.0657, 0, 0.7087], ["Te", "2a", 0.3092, 0, 0.4418], ["Te", "2a", 0.5778, 0, 0.2153], ["Te", "2a", 0.8051, 0, 0.9905]], "relaxed_in": "r²SCAN+rVV10", "starting_structure": "a calculated one, made by putting other elements into a structure from the Materials Project or the Crystallography Open Database and relaxing it with the learned potential PET-OMat"}, "ground_state": {"method": "r²SCAN+rVV10", "program": "dft", "energy_above_hull_meV_per_atom": 43, "magnetic_order": "none"}, "notes_on_the_results": {"notes": ["With the coupling any gap is under 0.05 eV in this functional, so there are no band edges to tell of.", "HSE06 with the coupling keeps a gap, of 0.35 eV.", "The remaining notes are on the crystal's structure and ground state.", "Another structure of this formula, one built by analogy in space group Pmn2_1, lies 9 meV per atom below the crystal.", "In r²SCAN+rVV10, a gap as narrow as this crystal's is often half the real one, or less."]}, "run_times": {"this_property": ["r²SCAN single point, 2 runs (7 atoms): 8 s (60 k-points) and 36 s (432 k-points) on 4 vCPUs (AMD EPYC).", "r²SCAN single point with band energies (7 atoms, 240 k-points, bands at 282 k-points): 17 s on 16 vCPUs (AMD EPYC).", "r²SCAN single point with band energies, 2 runs (7 atoms, 240 k-points, bands at 16 k-points): 20 to 21 s each on 4 vCPUs (AMD EPYC).", "r²SCAN+SOC single point with band energies (7 atoms, 128 k-points, with a search for the band edges over many further k-points): 34 s on 16 vCPUs (AMD EPYC).", "Together these used 19 vCPU-minutes."]}}